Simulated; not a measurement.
{"formula": "LaPt2Ga2", "space_group": "I4/mmm", "property": "plasma frequency and Fermi velocity", "method": {"name": "r²SCAN", "program": "The DFT code and BoltzTraP2 26.3.1", "known_error": "In our tests on 28 metals, its plasma frequencies missed the measured ones by 13% in the median and were mostly too high, most of all in the magnets Fe and FeSn, at 1.7 and 2.6 times the measured."}, "notes": ["BoltzTraP2 interpolated the bands from 444 irreducible k-points. The sums over the Fermi surface are at 300 K, without spin–orbit coupling. The plasma frequency is Drude's, unscreened. All electrons are taken to have one mean free path λ, which isn't calculated. Correlations that make electrons heavier are left out."], "caution": "The crystal's structure or ground state is in some doubt; see the notes after the results.", "values": {"plasma_frequency_eV": 5.52, "rms_fermi_velocity_1e5_m_per_s": 6.12, "resistivity_times_mean_free_path_1e-16_ohm_m2": 10.4, "lowest_plasma_frequency_eV": 3.56, "highest_plasma_frequency_eV": 6.28, "resistivity_times_mean_free_path_along_best_axis_1e-16_ohm_m2": 8.18, "resistivity_times_mean_free_path_along_worst_axis_1e-16_ohm_m2": 23.4}, "structure": {"cell": {"a": 4.287, "c": 10.796}, "sites": [["La", "2a", 0, 0, 0], ["Pt", "4e", 0, 0, 0.3752], ["Ga", "4d", 0, 0.5, 0.25]], "relaxed_in": "r²SCAN", "starting_structure": "a calculated one from the Alexandria database"}, "ground_state": {"method": "r²SCAN", "program": "dft", "energy_above_hull_meV_per_atom": 29, "magnetic_order": "none"}, "notes_on_the_results": {"notes": ["The plasma frequency is 6.28 eV in the ab plane and 3.56 along c, with a root mean square of 5.52. On their own k-mesh, these sums have 0.62 states per eV and atom at the Fermi level.", "The resistivity times λ is 8.18 × 10⁻¹⁶ Ω m² in the ab plane and 23.4 along c, with a harmonic mean of 10.4.", "The remaining notes are on the crystal's structure and ground state.", "The crystal lies 29 meV per atom above another structure of this formula, one built by analogy with a form of LaPd₂Ga₂, in space group P4/nmm."]}, "run_times": {"this_property": ["r²SCAN single point with band energies, 4 runs (5 atoms, 512 k-points): from 10 s (bands at 89 k-points) to 22 s (bands at 320 k-points) on 4 vCPUs, summing to 64 s.", "r²SCAN single point with band energies (5 atoms, 512 k-points, bands at 444 k-points): 6 s on 16 vCPUs (AMD EPYC).", "BoltzTraP2, band interpolation and Boltzmann transport, 3 runs (5 atoms, 5 bands): from 7 s (89 irreducible k-points) to 10 s (444 irreducible k-points) on 4 vCPUs (AMD EPYC), summing to 26 s.", "Together these used 7.6 vCPU-minutes."]}}